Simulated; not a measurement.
{"formula": "Ba6PN", "space_group": "C2/m", "property": "one free layer's structure and bands, and the energy to peel it off the crystal", "method": {"name": "r²SCAN+rVV10", "program": "dft", "known_error": "Layers with moments or a Hubbard U are all but untested against measurement, and in our tests of r²SCAN+rVV10 on others its exfoliation energies lay within the wide scatter of measurements for three crystals and 35% under the one measurement for a fourth, and of gapless layers only graphene has been compared, whose work function it put 0.3 eV too low."}, "notes": ["Energies are for each Å² that the layer has in the crystal.", "The layer's values leave out spin–orbit coupling.", "The free layer keeps the order of spins that it has within the crystal, and no other was tried.", "r²SCAN can give a metal moments that the real one lacks, so the layer's may be false, and so may the bands that it has with them.", "The layer was relaxed with about 14 Å of vacuum between its images, keeping its symmetry, and wasn't tested for distortions or unstable vibrations. Its cell is converged to about 0.3% by its stress, with any steps made between relaxations in fixed cells.", "The space group and the ground state are the bulk crystal's, as are the sizes of the errors in the later notes, though their warnings about the method hold for the layer too.", "The remaining notes are on the crystal's structure and ground state.", "r²SCAN+rVV10 can give a metal moments that are too large, or that the real one lacks, and can choose the wrong order."], "caution": "Some of these results are doubtful; see the notes after them.", "values": {"exfoliation_energy_meV_per_Å2": 38.7, "exfoliation_energy_meV_per_atom": 255, "layer_band_gap_eV": 0.0, "layer_states_at_fermi_level_per_eV_per_atom": 0.46, "layer_work_function_eV": 2.45, "layer_magnetic_order": "ferromagnetic", "layer_net_moment_μB_per_formula_unit": 1.93, "layer_thickness_between_outermost_nuclei_Å": 3.95, "layer_strain_when_freed_percent": {"least": -4.0, "greatest": 0.5}, "layer_spacing_in_the_crystal_Å": 6.88, "shortest_contact_between_layers_Å": 4.56}, "structure": {"free_layer": {"layer_group_in_its_standard_setting": "p112/m", "cell": {"a": 6.934, "b": 7.723, "gamma": 108.19}, "columns": ["element", "x", "y", "height_Å"], "atoms": [["Ba", 0.2342, 0.3048, -1.973], ["Ba", 0.7658, 0.6952, -1.973], ["Ba", 0.3025, 0.7539, 0.0], ["Ba", 0.6975, 0.2461, 0.0], ["Ba", 0.2342, 0.3048, 1.973], ["Ba", 0.7658, 0.6952, 1.973], ["P", 0.0, 0.0, 0.0], ["N", 0.5, 0.5, 0.0]], "relaxed_in": "r²SCAN+rVV10"}, "bulk_crystal": {"cell": {"a": 7.697, "b": 13.759, "c": 7.215, "beta": 108.4}, "sites": [["Ba", "4i", 0.2451, 0, 0.7068], ["Ba", "8j", 0.1979, 0.3576, 0.7483], ["P", "2a", 0, 0, 0], ["N", "2d", 0, 0.5, 0.5]], "relaxed_in": "r²SCAN+rVV10", "starting_structure": "a calculated one from the Alexandria database"}}, "ground_state": {"method": "r²SCAN+rVV10", "program": "dft", "energy_above_hull_meV_per_atom": 65, "magnetic_order": "ferromagnetic", "kind_of_order_is_decided_in_this_method": false}, "notes_on_the_results": {"notes": ["Those differ slightly, which adds to the error of any difference between the runs, and can by itself fail a check.", "The search for a better stacking stopped, since the crystal's electrons seem to fall to a lower state as soon as the layers slide. In the DFT code a slip of only 0.12 Å ended 8.9 meV per atom lower than the forces and stresses account for, so the crystal's own energy and bands may be those of a higher state. The exfoliation energy and the free layer's values may share that fault.", "The shortest contact between the crystal's layers is Ba–Ba, which may be partly a chemical bond, unlike those in the van der Waals crystals of our tests.", "The remaining notes are on the crystal's structure and ground state.", "The magnetic order is undecided, since a rougher run with opposed spins, which are slight within the atomic spheres, ended near or below parallel spins and wasn't followed up."]}, "run_times": {"this_property": ["r²SCAN+rVV10 single point, 3 runs (8 atoms, 640 k-points, spin-polarised): 1.9 to 6.3 min each on 16 vCPUs (Intel Xeon), summing to 11 min.", "r²SCAN+rVV10 single point, 3 runs (8 atoms, spin-polarised, cell with vacuum): from 67 s to 5.5 min (both of those: 56 k-points) on 16 vCPUs (Intel Xeon), summing to 9.2 min.", "r²SCAN+rVV10 relaxation in a fixed cell, with its SCF unconverged (8 atoms, 64 k-points, spin-polarised, cell with vacuum): 4.7 min on 16 vCPUs (Intel Xeon).", "r²SCAN+rVV10 relaxation in a fixed cell (8 atoms, 64 k-points, spin-polarised, cell with vacuum, 5 steps): 8.7 min on 32 vCPUs (AMD EPYC).", "r²SCAN+rVV10 relaxation in a fixed cell, 10 runs (8 atoms, 64 k-points, spin-polarised, cell with vacuum): from 3.4 min (3 steps) to 18 min (5 steps) on 16 vCPUs (Intel Xeon), summing to 1.7 h.", "r²SCAN+rVV10 single point with band energies, 4 runs (8 atoms, 56 k-points, spin-polarised, cell with vacuum): from 61 s (bands at 15 k-points) to 9.3 min (bands at 106 k-points) on 16 vCPUs (Intel Xeon), summing to 15 min.", "Together these used 42 vCPU-hours."]}}